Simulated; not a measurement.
{"formula": "Ba3GeO5", "space_group": "P-43m", "property": "Seebeck coefficient against doping and temperature", "of": {"carriers": "electrons"}, "method": {"name": "Boltzmann equation at a constant relaxation time, on HSE06's bands with spin–orbit coupling, as our own script fitted them to its levels and r²SCAN's", "program": "The DFT code and BoltzTraP2 26.3.1", "known_error": "In our only tests with gaps over 1 eV in r²SCAN, on three oxides and TiCoSb, whose gaps reach 2.2 eV, it fell short of all 14 measured coefficients, typically by a third."}, "notes": ["BoltzTraP2 interpolated the bands from 223 k-points that symmetry leaves distinct, and misses further points near the edges by about 1 meV.", "Each mass is that of one parabolic band with as many electrons and the same conductivity or Seebeck coefficient.", "While one sign of carrier conducts, the coefficient depends on how the relaxation time changes with energy, and not on its length. The second set of values has scattering in proportion to the density of states, which in doped crystals missed measurements by more, nearly always falling short, and sometimes had the wrong sign.", "The highest power factor is sought among the dopings of 10¹⁷ to 10²¹ per cm³ that give the coefficient the carriers' own sign, and leave the Fermi level within 0.5 eV of the gap.", "Doping only moves the Fermi level in the static crystal's bands, which is crude at 10²¹ per cm³. Phonon drag and polarons are left out, and whether the crystal can be so doped or so heated isn't calculated.", "The remaining notes are on the crystal's structure and ground state.", "The gap in r²SCAN is typically 20 to 30% too narrow, by our tests."], "caution": "Some of these results are doubtful; see the notes after them.", "structure": {"cell": {"a": 5.57}, "sites": [["Ba", "3c", 0, 0.5, 0.5], ["Ge", "1a", 0, 0, 0], ["O", "1b", 0.5, 0.5, 0.5], ["O", "4e", 0.1828, 0.1828, 0.1828]], "relaxed_in": "r²SCAN", "starting_structure": "a calculated one from the Open Quantum Materials Database"}, "values": {"net_doping_per_cm3": [1e+18, 1e+19, 1e+20, 1e+21], "seebeck_coefficient_microvolt_per_K": {"300 K": [-378, -190, -57, null], "600 K": [-468, -274, -106, null], "900 K": [-521, -325, -145, null]}, "seebeck_coefficient_with_scattering_by_density_of_states_microvolt_per_K": {"300 K": [-329, -149, -36, null], "600 K": [-420, -228, -72, null], "900 K": [-471, -276, -103, null]}, "conductivity_over_relaxation_time_1e18_per_ohm_m_s": {"300 K": [0.068, 0.68, 6.4, null], "600 K": [0.066, 0.66, 6.3, null], "900 K": [0.064, 0.64, 6.2, null]}, "fermi_level_above_the_conduction_band_bottom_eV": {"300 K": [-0.05, 0.02, 0.18, null], "600 K": [-0.15, -0.02, 0.17, null], "900 K": [-0.28, -0.09, 0.15, null]}, "conductivity_mass_in_electron_masses": {"300 K": [0.41, 0.42, 0.44, null], "600 K": [0.43, 0.43, 0.44, null], "900 K": [0.44, 0.44, 0.45, null]}, "seebeck_mass_in_electron_masses": {"300 K": [0.41, 0.41, 0.41, null], "600 K": [0.41, 0.41, 0.42, null], "900 K": [0.41, 0.41, 0.42, null]}, "highest_power_factor_over_relaxation_time_1e10_W_per_m_K2_s": {"300 K": 2.7, "600 K": 7.3, "900 K": 13}, "doping_at_that_power_factor_per_cm3": {"300 K": 2e+19, "600 K": 6e+19, "900 K": 1e+20}, "seebeck_coefficient_at_that_power_factor_microvolt_per_K": {"300 K": -130, "600 K": -134, "900 K": -137}, "gap_of_these_bands_eV": 3.86}, "ground_state": {"method": "r²SCAN", "program": "dft", "energy_above_hull_meV_per_atom": 73, "magnetic_order": "none"}, "notes_on_the_results": {"notes": ["The bands are r²SCAN's, corrected by a fit to HSE06's own levels at 47 k-points. Near the edges the fit misses a point that is left out of it by about 3 meV, on average.", "The bands have a gap of 3.86 eV, against a gap of 2.90 eV in r²SCAN with spin–orbit coupling.", "Within 0.3 eV of their bottom, the conduction bands have minima at Γ (one valley).", "A null Seebeck coefficient at one doping is where the Fermi level would lie over 0.5 eV beyond the gap, which wasn't calculated.", "The remaining notes are on the crystal's structure and ground state.", "The crystal lies 73 meV per atom above another structure of this formula, one from the Materials Project in space group P4/ncc."]}, "run_times": {"this_property": ["r²SCAN+SOC single point with band energies, 3 runs (9 atoms, 54 k-points): from 24 s (bands at 6 k-points) to 50 s (bands at 19 k-points) on 4 vCPUs (Intel Xeon), summing to 1.7 min.", "r²SCAN+SOC single point with band energies, 2 runs (9 atoms, 54 k-points): 43 s (bands at 71 k-points) and 52 s (bands at 147 k-points) on 16 vCPUs (Intel Xeon).", "Gaussian-process model of a hybrid's correction to the bands, 3 runs: 2 s each on 4 vCPUs (AMD EPYC), summing to 6 s.", "HSE06+SOC single point with band energies, 2 runs (9 atoms, 32 k-points, light settings): 58 s (bands at 18 k-points) and 3.2 min (bands at 23 k-points) on 16 vCPUs.", "BoltzTraP2, band interpolation and Boltzmann transport (9 atoms, 10 bands, 223 irreducible k-points): 5 s on 4 vCPUs (AMD EPYC).", "BoltzTraP2, band interpolation and search for valleys (9 atoms, 10 bands, 223 irreducible k-points): 3 s on 4 vCPUs (AMD EPYC).", "Together these used 1.7 vCPU-hours."]}}